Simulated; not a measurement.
{"formula": "CsBr", "space_group": "Pm-3m", "property": "sound speeds, the Debye temperature, and rough estimates of the thermal conductivity", "method": {"name": "Christoffel's equation for sound, starting from the crystal as relaxed in BEEF-vdW", "program": "VASP 6.6.1", "run_in": "BEEF-vdW", "by_quantity": ["Debye temperature, longitudinal speed of sound, transverse speed of sound: BEEF-vdW, from the elastic constants"], "in_general": "The elastic constants, from strained cells in the ground state's own method, give the speeds and the Debye temperature. Cahill's model gives the conductivity of a glass, and Slack's formula a rough one for the crystal, with no scattering calculated and the anharmonicity guessed from Poisson's ratio. In our test on 51 measured crystals, with r²SCAN's elastic constants, Slack's was typically off by a factor of 2.6, either way. The ground state's own program gives the stresses. Our own scripts fit the elastic constants to them, and apply the published formulas."}, "values": {"longitudinal_sound_speed_of_a_polycrystal_in_km/s": 2.2, "shear_sound_speed_of_a_polycrystal_in_km/s": 1.25, "Debye_mean_of_the_sound_speeds_in_km/s": 1.35, "highest_sound_speed_in_any_direction_in_km/s": 2.51, "lowest_sound_speed_in_any_direction_in_km/s": 1.03, "acoustic_impedance_of_a_polycrystal_in_MRayl": 8.7, "Debye_temperature_from_the_elastic_constants_in_K": 114, "least_lattice_thermal_conductivity_at_300_K_by_Cahill's_model_in_W/(m_K)": 0.21, "lattice_thermal_conductivity_at_300_K_by_Slack's_formula_in_W/(m_K)": 1.5}, "structure": {"cell": {"a": 4.459}, "sites": [["Cs", "1a", 0, 0, 0], ["Br", "1b", 0.5, 0.5, 0.5]], "relaxed_in": "BEEF-vdW", "starting_structure": "a measured one from the Crystallography Open Database"}, "notes_on_the_results": {"notes": ["Sound, from the elastic constants by VASP's BEEF-vdW: in a polycrystal 2.20 km/s lengthwise and 1.25 in shear, from a bulk modulus of 11.0 GPa, a shear modulus of 6.2 GPa and a density of 3.99 g/cm³. Its acoustic impedance is 8.7 MRayl.", "The three waves' speeds in km/s are 2.51, 1.03 and 1.03 along a. Over all directions they range from 1.03 to 2.51.", "Debye temperature: 114 K, from a mean speed of 1.35 km/s, which is over the single crystal's directions and weights the slowest waves most.", "Cahill's model gives 0.21 W/(m K) at 300 K for the conductivity that its lattice would have as a glass, which is roughly the least that it could have.", "Slack's formula gives 1.5 W/(m K) at 300 K, for 2 atoms in the primitive cell and a Grüneisen parameter of 1.56, which is only guessed from Poisson's ratio, 0.26. No scattering of phonons was calculated."]}, "run_times": {"this_calculation": ["The learned potential PET-OMat, finite-difference Hessian to precondition DFT's relaxation, 2 runs (2 atoms): 1 s each on 4 vCPUs (AMD EPYC).", "VASP, BEEF-vdW relaxation in a fixed cell for the elastic constants, 2 runs (2 atoms, 256 k-points, 1 step): 20 to 31 s each on 16 vCPUs (AMD EPYC).", "Together these used 14 vCPU-minutes."]}}